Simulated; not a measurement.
{"material": "MgRh on Ge(111)", "family": "metallic compounds on silicon and germanium", "design": {"semiconductor": "Ge", "face": "(111)", "contact": "MgRh"}, "name": "MgRh on Ge(111)", "semiconductor": "Ge", "semiconductor_face": "(111)", "contact": "MgRh", "contact_structure": "relaxed from COD 1539836", "contact_space_group": "Pm-3m", "spin": "none, so any magnetic order is left out", "terminating_element": null, "segregated_element": null, "method": "Periodic cells of alternating semiconductor and contact, each with two interfaces and its own orientation of the contact, which takes the strain. The learned potential PET-MAD chose each cell's endings and arrangement. Our DFT code then relaxed all but the semiconductor's middle in r²SCAN (PAW, 480 eV). A barrier joins r²SCAN's Fermi level to the bulk's HSE06 band edges through the electrostatic potential in that middle, with spin–orbit coupling in the valence edge. It and the interface energy are means of the cell's two interfaces. The interface energy is against the bulk semiconductor and the strained contact, whose strain energy is the learned potential's, at the chemical potentials given, which are in the middle of any range that is left free, and against the pure element for any added atoms. That with no reservoir has each cell at the potentials that favour it least, of those that the two crystals allow. A relaxation has settled once its forces are under 0.12 eV/Å and the next step promises under 0.03 eV, or once they are under 0.35 eV/Å and two steps have gained under 0.03 eV.", "check_against_measurements": {"summary": "This method failed its comparison with measurements on such contacts. Against published barriers of 12 compound contacts on Si and Ge, half of them sputtered nitrides and most with one reading, it was 0.30 eV off (root mean square). The difference between two contacts was 0.36 eV off, which is worse than the 0.26 eV of predicting none, and had the right sign in only 7 of 18 pairs that differ by 0.2 eV or more. Three of the nitrides, including the worst miss, had an amorphous layer at the interface, which the calculation lacks, but it fails without them too. SiGe and interface energies are unchecked. So these values are this method's, and aren't known to be a real contact's.", "properties": {}}, "known_limit": "In the comparison with measurements, six of the seven contacts on Ge whose electron barriers were calculated under 0.35 eV measure 0.49 to 0.60 eV. So a low calculated electron barrier on Ge, or a high one for holes, is probably not a real contact's.", "notes": ["every interface is clean and at 0 K; the search lets the outer 3 to 4 Å of each crystal mix, which for a reactive metal can take up most or all of the contact, as that may be only 11 Å thick", "the search is short and can miss the lowest arrangement, and the barriers have no image lowering or band bending", "the k-mesh is shifted to leave out the zone's centre, so states at a band's very edge aren't sampled; a negative barrier means that the Fermi level lies in the band, and its size is rough", "VASP supplied the band edges' small steps from the k-mesh to the true extrema, and the spin–orbit shift"], "caution": "Some of these results are doubtful; see the notes after them.", "electron_barrier_eV": 0.68, "hole_barrier_eV": -0.03, "hse06_band_gap_eV": 0.65, "interface_energy_J_per_m2": -0.21, "interface_energy_with_no_reservoir_J_per_m2": 0.08, "values_are": "means over the cells", "cells_without_a_result": 0, "barrier_standard_error_eV": 0.08, "barrier_standard_error_is": "from the 0.14 eV by which such a contact's cells usually scatter", "chemical_potentials_against_the_elements_eV": {"Ge": 0.0, "Mg": -0.47, "Rh": -0.47}, "cells": [{"contact_face": "(210)", "contact_strains_percent": [0.6, -2.6], "area_angstrom2": 83.7, "formula": "Ge93Mg33Rh38", "electron_barrier_eV": 0.72, "hole_barrier_eV": -0.07, "interface_energy_J_per_m2": -0.25, "rough_electron_barriers_at_the_semiconductors_upper_and_lower_faces_from_the_field_in_its_middle_eV": [0.9, 0.55], "k_mesh": [4, 2, 1], "largest_force_eV_per_angstrom": 0.044, "relaxation_settled": true, "thickest_mixed_layer_angstrom": 2.4, "contact_atoms": 71, "contact_atoms_over_3.6_angstrom_from_the_semiconductors": 36, "structure_from_the_learned_potential": {"lattice_angstrom": [[0.0, 6.951, 0.0], [-12.04, 0.0, 0.0], [3.021, -1.799, 37.436]], "species": ["Rh", "Rh", "Rh", "Rh", "Mg", "Mg", "Mg", "Mg", "Rh", "Rh", "Rh", "Rh", "Mg", "Mg", "Mg", "Mg", "Rh", "Rh", "Rh", "Ge", "Ge", "Ge", "Rh", "Ge", "Rh", "Ge", "Ge", "Ge", "Ge", "Ge", "Ge", "Ge", "Mg", "Ge", "Ge", "Ge", "Ge", "Ge", "Ge", "Ge", "Ge", "Ge", "Ge", "Ge", "Ge", "Ge", "Ge", "Ge", "Ge", "Ge", "Ge", "Ge", "Ge", "Ge", "Ge", "Ge", "Ge", "Ge", "Ge", "Ge", "Ge", "Ge", "Ge", "Ge", "Ge", "Ge", "Ge", "Ge", "Ge", "Ge", "Ge", "Ge", "Ge", "Ge", "Ge", "Ge", "Ge", "Ge", "Ge", "Ge", "Ge", "Ge", "Ge", "Ge", "Ge", "Ge", "Ge", "Ge", "Ge", "Ge", "Ge", "Ge", "Ge", "Ge", "Ge", "Ge", "Ge", "Ge", "Ge", "Ge", "Ge", "Ge", "Ge", "Ge", "Ge", "Ge", "Ge", "Ge", "Ge", "Ge", "Ge", "Rh", "Ge", "Ge", "Ge", "Ge", "Rh", "Rh", "Rh", "Rh", "Mg", "Mg", "Mg", "Mg", "Rh", "Rh", "Rh", "Rh", "Mg", "Mg", "Mg", "Mg", "Rh", "Rh", "Rh", "Rh", "Mg", "Mg", "Mg", "Mg", "Rh", "Rh", "Rh", "Rh", "Mg", "Mg", "Mg", "Mg", "Rh", "Rh", "Rh", "Rh", "Mg", "Mg", "Mg", "Mg", "Rh", "Rh", "Rh", "Rh", "Mg", "Mg", "Mg", "Mg"], "cartesian_positions_angstrom": [[-0.049, 2.257, -16.117], [-9.039, 2.247, -16.11], [-3.022, 2.237, -16.074], [-6.032, 2.232, -16.063], [-7.536, 4.304, -15.44], [-10.558, 4.325, -15.437], [-4.51, 4.314, -15.409], [-1.522, 4.328, -15.389], [-12.058, 6.437, -14.71], [-9.04, 6.432, -14.683], [-6.049, 6.414, -14.66], [-2.977, 6.439, -14.596], [-10.617, 1.686, -14.117], [-7.574, 1.6, -13.984], [-4.527, 1.622, -13.969], [-1.538, 1.673, -13.975], [-6.026, 3.766, -13.083], [-9.035, 3.776, -13.003], [-12.036, 3.939, -12.952], [-4.558, 5.835, -12.878], [-10.516, 5.832, -12.872], [-7.556, 5.753, -12.85], [-2.972, 3.873, -12.819], [-1.411, 5.97, -12.763], [-9.721, 0.929, -11.908], [-7.528, 2.809, -11.299], [-4.651, 2.855, -11.284], [-1.355, 2.773, -11.224], [-10.54, 3.08, -11.16], [-0.062, 0.537, -11.048], [-4.924, 0.386, -10.888], [-7.466, 0.271, -10.868], [-2.974, 5.211, -10.536], [-6.016, 3.358, -8.918], [-1.904, 3.418, -8.725], [-10.066, 3.452, -8.716], [-0.029, 6.92, -8.628], [-4.055, 6.916, -8.555], [-8.038, 6.89, -8.535], [-7.993, 4.539, -7.849], [-4.048, 4.52, -7.823], [-10.066, 1.146, -7.799], [-12.015, 4.608, -7.782], [-2.014, 1.14, -7.784], [-6.057, 1.152, -7.744], [-6.02, 1.158, -5.325], [-8.027, 4.634, -5.325], [-2.007, 1.158, -5.325], [-4.013, 4.634, -5.325], [-10.033, 1.158, -5.325], [0.0, 4.634, -5.325], [-4.013, 2.317, -4.506], [-6.02, 5.793, -4.506], [0.0, 2.317, -4.506], [-2.007, 5.793, -4.506], [-8.027, 2.317, -4.506], [-10.033, 5.793, -4.506], [-4.013, 2.317, -2.048], [-6.02, 5.793, -2.048], [0.0, 2.317, -2.048], [-2.007, 5.793, -2.048], [-8.027, 2.317, -2.048], [-10.033, 5.793, -2.048], [-2.007, 3.476, -1.229], [-4.013, 6.951, -1.229], [-10.033, 3.476, -1.229], [0.0, 6.951, -1.229], [-6.02, 3.476, -1.229], [-8.027, 6.951, -1.229], [-2.007, 3.476, 1.229], [-4.013, 6.951, 1.229], [-10.033, 3.476, 1.229], [0.0, 6.951, 1.229], [-6.02, 3.476, 1.229], [-8.027, 6.951, 1.229], [0.0, 4.634, 2.048], [-2.007, 1.158, 2.048], [-8.027, 4.634, 2.048], [-10.033, 1.158, 2.048], [-4.013, 4.634, 2.048], [-6.02, 1.158, 2.048], [0.0, 4.634, 4.506], [-2.007, 1.158, 4.506], [-8.027, 4.634, 4.506], [-10.033, 1.158, 4.506], [-4.013, 4.634, 4.506], [-6.02, 1.158, 4.506], [-10.033, 5.793, 5.325], [0.0, 2.317, 5.325], [-6.02, 5.793, 5.325], [-8.027, 2.317, 5.325], [-2.007, 5.793, 5.325], [-4.013, 2.317, 5.325], [-6.023, 5.791, 7.696], [-1.913, 5.828, 7.776], [-10.131, 5.825, 7.777], [-8.024, 2.385, 7.836], [-4.022, 2.386, 7.836], [-12.044, 2.224, 7.874], [-3.996, 6.959, 8.454], [-8.051, 6.959, 8.454], [-10.093, 3.528, 8.635], [-1.956, 3.532, 8.633], [-6.024, 3.574, 8.819], [-12.043, 6.875, 8.994], [-7.255, 6.536, 10.689], [-4.788, 6.539, 10.691], [-1.542, 4.178, 11.004], [-10.512, 4.181, 11.006], [-7.472, 4.077, 11.104], [-4.574, 4.079, 11.108], [-12.047, 6.165, 11.401], [-10.588, 1.028, 12.417], [-1.463, 1.025, 12.418], [-7.543, 1.08, 12.582], [-4.507, 1.082, 12.583], [-9.063, 3.031, 12.666], [-2.984, 3.03, 12.667], [-12.046, 3.134, 12.664], [-6.024, 3.085, 12.839], [-10.526, 5.308, 13.653], [-1.524, 5.307, 13.654], [-7.533, 5.318, 13.704], [-4.517, 5.318, 13.706], [-12.045, 0.481, 14.326], [-9.079, 0.515, 14.348], [-2.969, 0.514, 14.349], [-6.024, 0.516, 14.399], [-10.547, 2.622, 15.07], [-1.503, 2.62, 15.071], [-7.547, 2.624, 15.132], [-4.5, 2.623, 15.134], [-9.049, 4.701, 15.759], [-2.999, 4.699, 15.761], [-12.046, 4.692, 15.754], [-6.024, 4.696, 15.78], [-1.501, 6.744, 16.506], [-4.503, 6.75, 16.512], [-7.542, 6.751, 16.51], [-10.551, 6.746, 16.503], [-12.048, 1.877, 17.127], [-3.001, 1.882, 17.168], [-6.022, 1.881, 17.179], [-9.046, 1.884, 17.163], [-1.502, 3.956, 17.859], [-4.514, 3.96, 17.867], [-7.533, 3.963, 17.865], [-10.548, 3.958, 17.854], [-12.049, 6.038, 18.565], [-3.002, 6.038, 18.566], [-6.021, 6.048, 18.555], [-9.045, 6.046, 18.555], [-1.507, 1.174, 19.26], [-4.506, 1.178, 19.254], [-7.534, 1.183, 19.246], [-10.557, 1.182, 19.237], [-12.043, 3.248, 19.958], [-3.002, 3.256, 19.953], [-6.021, 3.26, 19.963], [-9.044, 3.256, 19.946], [-1.499, 5.329, 20.641], [-4.511, 5.337, 20.604], [-7.532, 5.347, 20.592], [-10.55, 5.332, 20.611]]}, "structure_relaxed_in_r2scan": {"lattice_angstrom": [[0.0, 6.951, 0.0], [-12.04, 0.0, 0.0], [3.019, -1.762, 37.483]], "species": ["Rh", "Rh", "Rh", "Rh", "Mg", "Mg", "Mg", "Mg", "Rh", "Rh", "Rh", "Rh", "Mg", "Mg", "Mg", "Mg", "Rh", "Rh", "Rh", "Ge", "Ge", "Ge", "Rh", "Ge", "Rh", "Ge", "Ge", "Ge", "Ge", "Ge", "Ge", "Ge", "Mg", "Ge", "Ge", "Ge", "Ge", "Ge", "Ge", "Ge", "Ge", "Ge", "Ge", "Ge", "Ge", "Ge", "Ge", "Ge", "Ge", "Ge", "Ge", "Ge", "Ge", "Ge", "Ge", "Ge", "Ge", "Ge", "Ge", "Ge", "Ge", "Ge", "Ge", "Ge", "Ge", "Ge", "Ge", "Ge", "Ge", "Ge", "Ge", "Ge", "Ge", "Ge", "Ge", "Ge", "Ge", "Ge", "Ge", "Ge", "Ge", "Ge", "Ge", "Ge", "Ge", "Ge", "Ge", "Ge", "Ge", "Ge", "Ge", "Ge", "Ge", "Ge", "Ge", "Ge", "Ge", "Ge", "Ge", "Ge", "Ge", "Ge", "Ge", "Ge", "Ge", "Ge", "Ge", "Ge", "Ge", "Ge", "Ge", "Rh", "Ge", "Ge", "Ge", "Ge", "Rh", "Rh", "Rh", "Rh", "Mg", "Mg", "Mg", "Mg", "Rh", "Rh", "Rh", "Rh", "Mg", "Mg", "Mg", "Mg", "Rh", "Rh", "Rh", "Rh", "Mg", "Mg", "Mg", "Mg", "Rh", "Rh", "Rh", "Rh", "Mg", "Mg", "Mg", "Mg", "Rh", "Rh", "Rh", "Rh", "Mg", "Mg", "Mg", "Mg", "Rh", "Rh", "Rh", "Rh", "Mg", "Mg", "Mg", "Mg"], "cartesian_positions_angstrom": [[-0.05, 2.241, -16.153], [-9.036, 2.248, -16.137], [-3.015, 2.227, -16.084], [-6.026, 2.216, -16.088], [-7.53, 4.308, -15.442], [-10.562, 4.332, -15.434], [-4.506, 4.308, -15.396], [-1.511, 4.326, -15.375], [-12.056, 6.454, -14.722], [-9.034, 6.437, -14.692], [-6.035, 6.413, -14.666], [-2.968, 6.434, -14.589], [-10.604, 1.702, -14.132], [-7.572, 1.602, -13.992], [-4.522, 1.626, -13.973], [-1.533, 1.689, -13.973], [-6.038, 3.779, -13.109], [-9.041, 3.792, -13.039], [-12.024, 3.989, -12.942], [-4.552, 5.856, -12.869], [-10.509, 5.881, -12.886], [-7.543, 5.766, -12.852], [-2.976, 3.88, -12.809], [-1.403, 6.008, -12.758], [-9.712, 0.986, -11.908], [-7.57, 2.782, -11.329], [-4.678, 2.844, -11.309], [-1.327, 2.798, -11.21], [-10.517, 3.133, -11.153], [-0.038, 0.531, -11.02], [-4.924, 0.39, -10.873], [-7.474, 0.234, -10.847], [-2.983, 5.193, -10.519], [-6.016, 3.336, -8.928], [-1.916, 3.39, -8.704], [-10.06, 3.454, -8.709], [-0.031, 6.918, -8.612], [-4.08, 6.912, -8.531], [-8.044, 6.877, -8.509], [-7.979, 4.525, -7.843], [-4.066, 4.498, -7.823], [-10.067, 1.142, -7.797], [-12.023, 4.597, -7.78], [-2.021, 1.112, -7.775], [-6.074, 1.148, -7.732], [-6.02, 1.158, -5.325], [-8.027, 4.634, -5.325], [-2.007, 1.158, -5.325], [-4.013, 4.634, -5.325], [-10.033, 1.158, -5.325], [0.0, 4.634, -5.325], [-4.013, 2.317, -4.506], [-6.02, 5.793, -4.506], [0.0, 2.317, -4.506], [-2.007, 5.793, -4.506], [-8.027, 2.317, -4.506], [-10.033, 5.793, -4.506], [-4.013, 2.317, -2.048], [-6.02, 5.793, -2.048], [0.0, 2.317, -2.048], [-2.007, 5.793, -2.048], [-8.027, 2.317, -2.048], [-10.033, 5.793, -2.048], [-2.007, 3.476, -1.229], [-4.013, 6.951, -1.229], [-10.033, 3.476, -1.229], [0.0, 6.951, -1.229], [-6.02, 3.476, -1.229], [-8.027, 6.951, -1.229], [-2.007, 3.476, 1.229], [-4.013, 6.951, 1.229], [-10.033, 3.476, 1.229], [0.0, 6.951, 1.229], [-6.02, 3.476, 1.229], [-8.027, 6.951, 1.229], [0.0, 4.634, 2.048], [-2.007, 1.158, 2.048], [-8.027, 4.634, 2.048], [-10.033, 1.158, 2.048], [-4.013, 4.634, 2.048], [-6.02, 1.158, 2.048], [0.0, 4.634, 4.506], [-2.007, 1.158, 4.506], [-8.027, 4.634, 4.506], [-10.033, 1.158, 4.506], [-4.013, 4.634, 4.506], [-6.02, 1.158, 4.506], [-10.033, 5.793, 5.325], [0.0, 2.317, 5.325], [-6.02, 5.793, 5.325], [-8.027, 2.317, 5.325], [-2.007, 5.793, 5.325], [-4.013, 2.317, 5.325], [-6.022, 5.806, 7.688], [-1.923, 5.839, 7.775], [-10.119, 5.841, 7.777], [-8.018, 2.389, 7.833], [-4.022, 2.389, 7.835], [-12.039, 2.212, 7.871], [-4.001, 6.964, 8.44], [-8.041, 6.965, 8.441], [-10.083, 3.534, 8.614], [-1.956, 3.533, 8.611], [-6.021, 3.583, 8.787], [-12.043, 6.863, 8.985], [-7.27, 6.514, 10.683], [-4.769, 6.516, 10.682], [-1.524, 4.155, 10.982], [-10.519, 4.146, 10.983], [-7.464, 4.048, 11.105], [-4.589, 4.056, 11.113], [-12.045, 6.154, 11.415], [-10.581, 1.003, 12.412], [-1.459, 1.007, 12.408], [-7.536, 1.054, 12.584], [-4.507, 1.058, 12.584], [-9.063, 3.004, 12.659], [-2.98, 3.006, 12.646], [-12.042, 3.108, 12.647], [-6.022, 3.06, 12.863], [-10.52, 5.283, 13.617], [-1.522, 5.281, 13.618], [-7.526, 5.296, 13.692], [-4.516, 5.295, 13.696], [-12.044, 0.455, 14.316], [-9.076, 0.489, 14.343], [-2.966, 0.491, 14.338], [-6.02, 0.495, 14.398], [-10.546, 2.604, 15.046], [-1.497, 2.607, 15.042], [-7.547, 2.611, 15.113], [-4.495, 2.614, 15.112], [-9.05, 4.699, 15.761], [-2.99, 4.699, 15.761], [-12.041, 4.688, 15.743], [-6.022, 4.703, 15.79], [-1.496, 6.754, 16.5], [-4.493, 6.761, 16.512], [-7.544, 6.763, 16.511], [-10.553, 6.756, 16.496], [-12.048, 1.89, 17.131], [-2.99, 1.903, 17.173], [-6.017, 1.895, 17.19], [-9.049, 1.9, 17.17], [-1.49, 3.967, 17.87], [-4.51, 3.973, 17.878], [-7.532, 3.975, 17.877], [-10.551, 3.967, 17.866], [-12.046, 6.048, 18.577], [-2.995, 6.043, 18.582], [-6.016, 6.063, 18.572], [-9.048, 6.055, 18.572], [-1.5, 1.181, 19.278], [-4.496, 1.186, 19.269], [-7.536, 1.192, 19.26], [-10.561, 1.193, 19.251], [-12.038, 3.249, 19.988], [-2.994, 3.262, 19.969], [-6.022, 3.262, 19.974], [-9.045, 3.261, 19.96], [-1.49, 5.334, 20.681], [-4.507, 5.345, 20.642], [-7.527, 5.356, 20.626], [-10.556, 5.339, 20.648]]}}, {"contact_face": "(210)", "contact_strains_percent": [0.6, -2.6], "area_angstrom2": 83.7, "formula": "Ge93Mg33Rh37", "electron_barrier_eV": 0.75, "hole_barrier_eV": -0.1, "interface_energy_J_per_m2": -0.22, "rough_electron_barriers_at_the_semiconductors_upper_and_lower_faces_from_the_field_in_its_middle_eV": [0.85, 0.66], "k_mesh": [4, 2, 1], "largest_force_eV_per_angstrom": 0.061, "relaxation_settled": true, "thickest_mixed_layer_angstrom": 1.8, "contact_atoms": 70, "contact_atoms_over_3.6_angstrom_from_the_semiconductors": 36, "structure_from_the_learned_potential": {"lattice_angstrom": [[0.0, 6.951, 0.0], [-12.04, 0.0, 0.0], [-5.25, -1.35, 37.358]], "species": ["Rh", "Rh", "Rh", "Rh", "Mg", "Mg", "Mg", "Mg", "Rh", "Rh", "Rh", "Rh", "Mg", "Mg", "Mg", "Mg", "Rh", "Rh", "Rh", "Rh", "Ge", "Ge", "Ge", "Ge", "Ge", "Ge", "Ge", "Mg", "Ge", "Ge", "Ge", "Ge", "Ge", "Ge", "Ge", "Ge", "Ge", "Ge", "Ge", "Ge", "Ge", "Ge", "Ge", "Ge", "Ge", "Ge", "Ge", "Ge", "Ge", "Ge", "Ge", "Ge", "Ge", "Ge", "Ge", "Ge", "Ge", "Ge", "Ge", "Ge", "Ge", "Ge", "Ge", "Ge", "Ge", "Ge", "Ge", "Ge", "Ge", "Ge", "Ge", "Ge", "Ge", "Ge", "Ge", "Ge", "Ge", "Ge", "Ge", "Ge", "Ge", "Ge", "Ge", "Ge", "Ge", "Ge", "Ge", "Ge", "Ge", "Ge", "Ge", "Ge", "Ge", "Ge", "Ge", "Ge", "Ge", "Ge", "Ge", "Ge", "Ge", "Ge", "Ge", "Ge", "Ge", "Ge", "Ge", "Ge", "Ge", "Ge", "Rh", "Ge", "Ge", "Ge", "Ge", "Rh", "Rh", "Rh", "Rh", "Mg", "Mg", "Mg", "Mg", "Rh", "Rh", "Rh", "Rh", "Mg", "Mg", "Mg", "Mg", "Rh", "Rh", "Rh", "Rh", "Mg", "Mg", "Mg", "Mg", "Rh", "Rh", "Rh", "Rh", "Mg", "Mg", "Mg", "Mg", "Rh", "Rh", "Rh", "Rh", "Mg", "Mg", "Mg", "Mg", "Rh", "Rh", "Rh", "Rh", "Mg", "Mg", "Mg", "Mg"], "cartesian_positions_angstrom": [[-8.792, 4.508, -15.993], [-11.792, 4.51, -15.984], [-2.782, 4.504, -15.97], [-5.77, 4.503, -15.973], [-4.276, 2.416, -15.363], [-1.263, 2.42, -15.365], [-7.29, 2.418, -15.352], [-10.288, 2.432, -15.335], [-11.796, 0.304, -14.636], [-2.795, 0.288, -14.59], [-8.788, 0.311, -14.581], [-5.765, 0.299, -14.558], [-7.285, 5.124, -13.924], [-1.263, 5.124, -13.905], [-10.291, 5.107, -13.872], [-4.283, 5.112, -13.807], [-2.716, 2.887, -13.085], [-5.832, 2.908, -13.077], [-11.8, 2.867, -12.9], [-8.784, 2.873, -12.873], [-1.247, 0.885, -12.806], [-10.328, 0.884, -12.778], [-7.271, 0.895, -12.739], [-4.271, 1.007, -12.717], [-1.374, 3.857, -11.293], [-7.125, 3.936, -11.296], [-10.312, 3.811, -11.198], [-4.275, 3.656, -11.051], [-1.483, 6.334, -10.886], [-3.986, 6.374, -10.833], [-10.24, 6.291, -10.88], [-7.741, 6.362, -10.812], [-12.002, 6.811, -8.832], [-6.097, 3.481, -8.788], [-1.966, 3.454, -8.77], [-10.064, 3.452, -8.71], [-4.004, 0.058, -8.511], [-7.931, 6.938, -8.471], [-10.042, 1.134, -7.846], [-4.027, 4.629, -7.828], [-1.915, 1.16, -7.815], [-12.047, 4.586, -7.783], [-8.045, 4.59, -7.764], [-5.99, 1.239, -7.753], [-6.02, 1.158, -5.325], [-8.027, 4.634, -5.325], [-2.007, 1.158, -5.325], [-4.013, 4.634, -5.325], [-10.033, 1.158, -5.325], [0.0, 4.634, -5.325], [-4.013, 2.317, -4.506], [-6.02, 5.793, -4.506], [0.0, 2.317, -4.506], [-2.007, 5.793, -4.506], [-8.027, 2.317, -4.506], [-10.033, 5.793, -4.506], [-4.013, 2.317, -2.048], [-6.02, 5.793, -2.048], [0.0, 2.317, -2.048], [-2.007, 5.793, -2.048], [-8.027, 2.317, -2.048], [-10.033, 5.793, -2.048], [-2.007, 3.476, -1.229], [-4.013, 6.951, -1.229], [-10.033, 3.476, -1.229], [0.0, 6.951, -1.229], [-6.02, 3.476, -1.229], [-8.027, 6.951, -1.229], [-2.007, 3.476, 1.229], [-4.013, 6.951, 1.229], [-10.033, 3.476, 1.229], [0.0, 6.951, 1.229], [-6.02, 3.476, 1.229], [-8.027, 6.951, 1.229], [0.0, 4.634, 2.048], [-2.007, 1.158, 2.048], [-8.027, 4.634, 2.048], [-10.033, 1.158, 2.048], [-4.013, 4.634, 2.048], [-6.02, 1.158, 2.048], [0.0, 4.634, 4.506], [-2.007, 1.158, 4.506], [-8.027, 4.634, 4.506], [-10.033, 1.158, 4.506], [-4.013, 4.634, 4.506], [-6.02, 1.158, 4.506], [-10.033, 5.793, 5.325], [0.0, 2.317, 5.325], [-6.02, 5.793, 5.325], [-8.027, 2.317, 5.325], [-2.007, 5.793, 5.325], [-4.013, 2.317, 5.325], [-2.01, 5.744, 7.73], [-8.031, 2.28, 7.759], [-10.048, 5.83, 7.753], [-6.015, 5.829, 7.758], [-0.118, 2.354, 7.904], [-3.898, 2.356, 7.905], [-6.015, 3.479, 8.484], [-10.044, 3.482, 8.484], [-0.069, 6.925, 8.623], [-3.953, 6.925, 8.624], [-8.038, 0.011, 8.78], [-2.007, 3.629, 9.023], [-9.262, 4.043, 10.696], [-6.787, 4.041, 10.699], [-0.46, 6.317, 11.007], [-3.549, 6.317, 11.007], [-9.467, 6.509, 11.111], [-6.571, 6.505, 11.116], [-2.003, 4.34, 11.422], [-0.545, 2.55, 12.428], [-3.457, 2.548, 12.431], [-9.53, 2.525, 12.584], [-6.51, 2.524, 12.586], [-11.064, 0.57, 12.665], [-4.979, 0.568, 12.673], [-2.004, 0.436, 12.652], [-8.021, 0.516, 12.854], [-3.518, 5.23, 13.662], [-0.484, 5.23, 13.66], [-9.531, 5.229, 13.704], [-6.511, 5.229, 13.709], [-11.072, 3.078, 14.351], [-2.0, 3.098, 14.336], [-4.967, 3.078, 14.353], [-8.021, 3.084, 14.413], [-0.502, 0.968, 15.076], [-3.498, 0.968, 15.08], [-9.545, 0.975, 15.139], [-6.496, 0.975, 15.141], [-11.044, 5.844, 15.761], [-4.995, 5.844, 15.765], [-1.999, 5.846, 15.76], [-8.02, 5.852, 15.779], [-3.496, 3.796, 16.511], [-0.501, 3.796, 16.509], [-9.54, 3.796, 16.516], [-6.501, 3.796, 16.518], [-5.0, 1.713, 17.178], [-1.998, 1.716, 17.137], [-11.04, 1.713, 17.177], [-8.02, 1.719, 17.188], [-3.499, 6.586, 17.858], [-0.5, 6.587, 17.858], [-9.529, 6.584, 17.863], [-6.511, 6.585, 17.866], [-5.005, 4.501, 18.565], [-1.994, 4.503, 18.564], [-11.035, 4.503, 18.565], [-8.022, 4.502, 18.561], [-3.5, 2.419, 19.261], [-0.494, 2.421, 19.268], [-9.528, 2.423, 19.272], [-6.516, 2.422, 19.276], [-5.004, 0.336, 19.947], [-1.998, 0.342, 19.944], [-11.03, 0.334, 19.946], [-8.023, 0.333, 19.944], [-3.494, 5.207, 20.608], [-0.488, 5.209, 20.627], [-9.53, 5.201, 20.618], [-6.526, 5.199, 20.61]]}, "structure_relaxed_in_r2scan": {"lattice_angstrom": [[0.0, 6.951, 0.0], [-12.04, 0.0, 0.0], [-5.25, -1.407, 37.415]], "species": ["Rh", "Rh", "Rh", "Rh", "Mg", "Mg", "Mg", "Mg", "Rh", "Rh", "Rh", "Rh", "Mg", "Mg", "Mg", "Mg", "Rh", "Rh", "Rh", "Rh", "Ge", "Ge", "Ge", "Ge", "Ge", "Ge", "Ge", "Mg", "Ge", "Ge", "Ge", "Ge", "Ge", "Ge", "Ge", "Ge", "Ge", "Ge", "Ge", "Ge", "Ge", "Ge", "Ge", "Ge", "Ge", "Ge", "Ge", "Ge", "Ge", "Ge", "Ge", "Ge", "Ge", "Ge", "Ge", "Ge", "Ge", "Ge", "Ge", "Ge", "Ge", "Ge", "Ge", "Ge", "Ge", "Ge", "Ge", "Ge", "Ge", "Ge", "Ge", "Ge", "Ge", "Ge", "Ge", "Ge", "Ge", "Ge", "Ge", "Ge", "Ge", "Ge", "Ge", "Ge", "Ge", "Ge", "Ge", "Ge", "Ge", "Ge", "Ge", "Ge", "Ge", "Ge", "Ge", "Ge", "Ge", "Ge", "Ge", "Ge", "Ge", "Ge", "Ge", "Ge", "Ge", "Ge", "Ge", "Ge", "Ge", "Ge", "Rh", "Ge", "Ge", "Ge", "Ge", "Rh", "Rh", "Rh", "Rh", "Mg", "Mg", "Mg", "Mg", "Rh", "Rh", "Rh", "Rh", "Mg", "Mg", "Mg", "Mg", "Rh", "Rh", "Rh", "Rh", "Mg", "Mg", "Mg", "Mg", "Rh", "Rh", "Rh", "Rh", "Mg", "Mg", "Mg", "Mg", "Rh", "Rh", "Rh", "Rh", "Mg", "Mg", "Mg", "Mg", "Rh", "Rh", "Rh", "Rh", "Mg", "Mg", "Mg", "Mg"], "cartesian_positions_angstrom": [[-8.788, 4.546, -16.013], [-11.789, 4.549, -16.011], [-2.786, 4.533, -15.997], [-5.772, 4.527, -16.005], [-4.275, 2.437, -15.351], [-1.251, 2.44, -15.363], [-7.297, 2.433, -15.343], [-10.289, 2.453, -15.325], [-11.794, 0.304, -14.667], [-2.788, 0.302, -14.605], [-8.791, 0.307, -14.585], [-5.764, 0.318, -14.562], [-7.276, 5.123, -13.922], [-1.262, 5.122, -13.912], [-10.294, 5.097, -13.878], [-4.281, 5.114, -13.814], [-2.688, 2.894, -13.086], [-5.839, 2.909, -13.074], [-11.799, 2.853, -12.917], [-8.775, 2.867, -12.868], [-1.241, 0.867, -12.824], [-10.334, 0.875, -12.806], [-7.27, 0.886, -12.744], [-4.258, 1.012, -12.721], [-1.355, 3.843, -11.256], [-7.113, 3.938, -11.268], [-10.323, 3.801, -11.178], [-4.257, 3.675, -11.062], [-1.438, 6.336, -10.883], [-3.964, 6.408, -10.843], [-10.239, 6.297, -10.907], [-7.724, 6.378, -10.803], [-12.03, 6.842, -8.78], [-6.126, 3.497, -8.764], [-1.959, 3.462, -8.747], [-10.083, 3.461, -8.69], [-4.005, 0.042, -8.508], [-7.943, 6.934, -8.461], [-10.033, 1.143, -7.839], [-4.034, 4.622, -7.833], [-1.946, 1.166, -7.797], [-12.053, 4.6, -7.767], [-8.071, 4.594, -7.751], [-5.993, 1.23, -7.755], [-6.02, 1.158, -5.325], [-8.027, 4.634, -5.325], [-2.007, 1.158, -5.325], [-4.013, 4.634, -5.325], [-10.033, 1.158, -5.325], [0.0, 4.634, -5.325], [-4.013, 2.317, -4.506], [-6.02, 5.793, -4.506], [0.0, 2.317, -4.506], [-2.007, 5.793, -4.506], [-8.027, 2.317, -4.506], [-10.033, 5.793, -4.506], [-4.013, 2.317, -2.048], [-6.02, 5.793, -2.048], [0.0, 2.317, -2.048], [-2.007, 5.793, -2.048], [-8.027, 2.317, -2.048], [-10.033, 5.793, -2.048], [-2.007, 3.476, -1.229], [-4.013, 6.951, -1.229], [-10.033, 3.476, -1.229], [0.0, 6.951, -1.229], [-6.02, 3.476, -1.229], [-8.027, 6.951, -1.229], [-2.007, 3.476, 1.229], [-4.013, 6.951, 1.229], [-10.033, 3.476, 1.229], [0.0, 6.951, 1.229], [-6.02, 3.476, 1.229], [-8.027, 6.951, 1.229], [0.0, 4.634, 2.048], [-2.007, 1.158, 2.048], [-8.027, 4.634, 2.048], [-10.033, 1.158, 2.048], [-4.013, 4.634, 2.048], [-6.02, 1.158, 2.048], [0.0, 4.634, 4.506], [-2.007, 1.158, 4.506], [-8.027, 4.634, 4.506], [-10.033, 1.158, 4.506], [-4.013, 4.634, 4.506], [-6.02, 1.158, 4.506], [-10.033, 5.793, 5.325], [0.0, 2.317, 5.325], [-6.02, 5.793, 5.325], [-8.027, 2.317, 5.325], [-2.007, 5.793, 5.325], [-4.013, 2.317, 5.325], [-2.014, 5.729, 7.732], [-8.033, 2.279, 7.744], [-10.048, 5.82, 7.746], [-6.024, 5.822, 7.754], [-0.117, 2.359, 7.902], [-3.9, 2.359, 7.902], [-6.022, 3.469, 8.452], [-10.039, 3.473, 8.457], [-0.064, 6.922, 8.606], [-3.962, 6.921, 8.612], [-8.044, -0.004, 8.747], [-2.007, 3.614, 9.018], [-9.262, 4.025, 10.677], [-6.785, 4.017, 10.674], [-0.466, 6.328, 10.991], [-3.532, 6.326, 10.994], [-9.441, 6.497, 11.118], [-6.586, 6.483, 11.138], [-1.999, 4.336, 11.438], [-0.533, 2.566, 12.43], [-3.464, 2.567, 12.434], [-9.526, 2.54, 12.59], [-6.509, 2.539, 12.591], [-11.056, 0.58, 12.644], [-4.976, 0.575, 12.658], [-1.999, 0.469, 12.625], [-8.014, 0.528, 12.879], [-3.518, 5.252, 13.631], [-0.478, 5.252, 13.629], [-9.518, 5.244, 13.709], [-6.516, 5.242, 13.718], [-11.067, 3.096, 14.349], [-1.998, 3.129, 14.332], [-4.969, 3.095, 14.349], [-8.016, 3.087, 14.415], [-0.502, 0.981, 15.052], [-3.494, 0.983, 15.06], [-9.546, 0.977, 15.122], [-6.491, 0.977, 15.128], [-11.048, 5.841, 15.767], [-4.987, 5.838, 15.773], [-1.999, 5.851, 15.753], [-8.019, 5.846, 15.8], [-3.49, 3.779, 16.509], [-0.505, 3.783, 16.506], [-9.538, 3.782, 16.522], [-6.501, 3.778, 16.524], [-4.996, 1.695, 17.19], [-1.994, 1.698, 17.15], [-11.044, 1.694, 17.185], [-8.023, 1.698, 17.207], [-3.493, 6.574, 17.869], [-0.503, 6.574, 17.873], [-9.53, 6.57, 17.884], [-6.508, 6.572, 17.884], [-5.002, 4.491, 18.577], [-1.992, 4.494, 18.58], [-11.038, 4.492, 18.582], [-8.023, 4.489, 18.583], [-3.493, 2.412, 19.283], [-0.499, 2.411, 19.289], [-9.528, 2.414, 19.294], [-6.514, 2.416, 19.3], [-4.998, 0.334, 19.963], [-2.002, 0.332, 19.975], [-11.035, 0.334, 19.97], [-8.018, 0.327, 19.974], [-3.491, 5.195, 20.636], [-0.482, 5.199, 20.668], [-9.534, 5.191, 20.658], [-6.526, 5.188, 20.638]]}}, {"contact_face": "(100)", "contact_strains_percent": [3.4, -5.8], "area_angstrom2": 111.6, "formula": "Ge120Mg48Rh62", "electron_barrier_eV": 0.57, "hole_barrier_eV": 0.08, "interface_energy_J_per_m2": -0.16, "depth_of_the_deepest_atom_whose_bonding_differs_from_the_bulks_angstrom": 4.5, "k_mesh": [4, 2, 1], "largest_force_eV_per_angstrom": 0.074, "relaxation_settled": true, "thickest_mixed_layer_angstrom": 1.7, "contact_atoms": 110, "contact_atoms_over_3.6_angstrom_from_the_semiconductors": 60, "structure_from_the_learned_potential": {"lattice_angstrom": [[0.0, 6.951, 0.0], [-16.053, 0.0, 0.0], [-1.375, 1.372, 37.687]], "species": ["Rh", "Rh", "Rh", "Rh", "Rh", "Rh", "Rh", "Rh", "Rh", "Rh", "Rh", "Rh", "Mg", "Mg", "Mg", "Mg", "Mg", "Mg", "Mg", "Mg", "Mg", "Mg", "Mg", "Mg", "Rh", "Rh", "Rh", "Rh", "Rh", "Rh", "Rh", "Rh", "Rh", "Rh", "Rh", "Rh", "Ge", "Ge", "Ge", "Ge", "Ge", "Ge", "Ge", "Ge", "Ge", "Ge", "Ge", "Ge", "Rh", "Ge", "Ge", "Ge", "Ge", "Ge", "Ge", "Ge", "Ge", "Ge", "Ge", "Ge", "Ge", "Ge", "Ge", "Ge", "Ge", "Ge", "Ge", "Ge", "Ge", "Ge", "Ge", "Ge", "Ge", "Ge", "Ge", "Ge", "Ge", "Ge", "Ge", "Ge", "Ge", "Ge", "Ge", "Ge", "Ge", "Ge", "Ge", "Ge", "Ge", "Ge", "Ge", "Ge", "Ge", "Ge", "Ge", "Ge", "Ge", "Ge", "Ge", "Ge", "Ge", "Ge", "Ge", "Ge", "Ge", "Ge", "Ge", "Ge", "Ge", "Ge", "Ge", "Ge", "Ge", "Ge", "Ge", "Ge", "Ge", "Ge", "Ge", "Ge", "Ge", "Ge", "Ge", "Ge", "Ge", "Ge", "Ge", "Ge", "Ge", "Ge", "Ge", "Ge", "Ge", "Ge", "Ge", "Ge", "Ge", "Ge", "Ge", "Ge", "Ge", "Ge", "Ge", "Ge", "Ge", "Rh", "Ge", "Ge", "Ge", "Ge", "Ge", "Ge", "Ge", "Ge", "Ge", "Ge", "Ge", "Ge", "Rh", "Rh", "Rh", "Rh", "Rh", "Rh", "Rh", "Rh", "Rh", "Rh", "Rh", "Rh", "Mg", "Mg", "Mg", "Mg", "Mg", "Mg", "Mg", "Mg", "Mg", "Mg", "Mg", "Mg", "Rh", "Rh", "Rh", "Rh", "Rh", "Rh", "Rh", "Rh", "Rh", "Rh", "Rh", "Rh", "Mg", "Mg", "Mg", "Mg", "Mg", "Mg", "Mg", "Mg", "Mg", "Mg", "Mg", "Mg", "Rh", "Rh", "Rh", "Rh", "Rh", "Rh", "Rh", "Rh", "Rh", "Rh", "Rh", "Rh", "Mg", "Mg", "Mg", "Mg", "Mg", "Mg", "Mg", "Mg", "Mg", "Mg", "Mg", "Mg"], "cartesian_positions_angstrom": [[-10.461, 3.686, -15.81], [-13.18, 2.525, -15.798], [-14.529, 5.429, -15.767], [-11.822, 6.582, -15.781], [-9.112, 0.785, -15.771], [-15.865, 1.385, -15.745], [-7.774, 4.832, -15.748], [-1.143, 4.281, -15.716], [-6.446, 1.934, -15.72], [-3.802, 3.106, -15.691], [-2.474, 0.225, -15.696], [-5.125, 5.993, -15.699], [-11.141, 1.675, -14.351], [-12.502, 4.545, -14.348], [-9.78, 5.705, -14.305], [-13.864, 0.503, -14.292], [-15.192, 3.411, -14.244], [-8.438, 2.82, -14.249], [-0.47, 6.325, -14.204], [-7.113, -0.102, -14.19], [-1.802, 2.267, -14.156], [-5.797, 3.951, -14.144], [-3.136, 5.143, -14.134], [-4.465, 1.068, -14.128], [-11.82, 6.578, -12.712], [-13.155, 2.501, -12.616], [-10.484, 3.686, -12.621], [-9.132, 0.823, -12.573], [-14.504, 5.422, -12.45], [-1.072, 4.341, -12.366], [-15.82, 1.423, -12.358], [-2.407, 0.262, -12.325], [-7.853, 4.816, -12.322], [-5.192, 5.94, -12.294], [-3.822, 3.078, -12.285], [-6.47, 1.845, -12.252], [-11.159, 1.678, -11.392], [-9.915, 5.789, -11.305], [-12.452, 4.557, -11.427], [-13.704, 0.477, -11.269], [-15.028, 3.381, -11.149], [-0.362, 6.356, -11.091], [-8.62, 2.799, -11.143], [-3.109, 5.154, -11.123], [-1.749, 2.367, -11.081], [-7.297, -0.111, -11.06], [-4.416, 0.975, -11.049], [-5.882, 3.896, -11.054], [-11.635, -0.078, -9.819], [-14.202, 3.165, -8.776], [-11.981, 4.275, -9.062], [-9.717, 3.174, -8.857], [-14.024, 0.825, -7.881], [-4.016, 0.038, -8.693], [-0.07, 6.662, -8.633], [-1.958, 3.237, -8.684], [-7.855, -0.088, -8.62], [-5.96, 3.496, -8.606], [-10.02, 0.9, -7.937], [-3.932, 4.604, -7.86], [-5.966, 1.171, -7.748], [-7.978, 4.574, -7.77], [0.004, 4.402, -7.752], [-1.984, 1.001, -7.746], [-12.071, 6.171, -7.474], [-6.02, 1.158, -5.325], [-8.027, 4.634, -5.325], [-2.007, 1.158, -5.325], [-4.013, 4.634, -5.325], [-14.047, 1.158, -5.325], [0.0, 4.634, -5.325], [-10.033, 1.158, -5.325], [-12.04, 4.634, -5.325], [-4.013, 2.317, -4.506], [-6.02, 5.793, -4.506], [0.0, 2.317, -4.506], [-2.007, 5.793, -4.506], [-12.04, 2.317, -4.506], [-14.047, 5.793, -4.506], [-8.027, 2.317, -4.506], [-10.033, 5.793, -4.506], [-4.013, 2.317, -2.048], [-6.02, 5.793, -2.048], [0.0, 2.317, -2.048], [-2.007, 5.793, -2.048], [-12.04, 2.317, -2.048], [-14.047, 5.793, -2.048], [-8.027, 2.317, -2.048], [-10.033, 5.793, -2.048], [-2.007, 3.476, -1.229], [-4.013, 6.951, -1.229], [-14.047, 3.476, -1.229], [0.0, 6.951, -1.229], [-10.033, 3.476, -1.229], [-12.04, 6.951, -1.229], [-6.02, 3.476, -1.229], [-8.027, 6.951, -1.229], [-2.007, 3.476, 1.229], [-4.013, 6.951, 1.229], [-14.047, 3.476, 1.229], [0.0, 6.951, 1.229], [-10.033, 3.476, 1.229], [-12.04, 6.951, 1.229], [-6.02, 3.476, 1.229], [-8.027, 6.951, 1.229], [0.0, 4.634, 2.048], [-2.007, 1.158, 2.048], [-12.04, 4.634, 2.048], [-14.047, 1.158, 2.048], [-8.027, 4.634, 2.048], [-10.033, 1.158, 2.048], [-4.013, 4.634, 2.048], [-6.02, 1.158, 2.048], [0.0, 4.634, 4.506], [-2.007, 1.158, 4.506], [-12.04, 4.634, 4.506], [-14.047, 1.158, 4.506], [-8.027, 4.634, 4.506], [-10.033, 1.158, 4.506], [-4.013, 4.634, 4.506], [-6.02, 1.158, 4.506], [-14.047, 5.793, 5.325], [0.0, 2.317, 5.325], [-10.033, 5.793, 5.325], [-12.04, 2.317, 5.325], [-6.02, 5.793, 5.325], [-8.027, 2.317, 5.325], [-2.007, 5.793, 5.325], [-4.013, 2.317, 5.325], [-15.48, -0.309, 7.324], [-9.917, 5.806, 7.749], [-11.87, 2.32, 7.773], [-3.964, 2.196, 7.752], [-6.006, 5.698, 7.813], [-7.964, 2.274, 7.765], [-1.877, 5.754, 7.911], [-5.945, 3.31, 8.622], [-4.01, 6.825, 8.611], [-9.895, 3.55, 8.616], [-11.757, 0.054, 8.738], [-7.988, 6.949, 8.754], [-13.863, 5.752, 8.971], [-15.954, 2.177, 8.065], [-2.073, 3.431, 8.703], [-13.787, 3.284, 8.88], [-0.182, 6.919, 9.668], [-5.844, 2.569, 11.023], [-7.226, 5.388, 11.08], [-9.878, 4.069, 11.063], [-4.389, 6.599, 11.064], [-8.52, 1.152, 11.097], [-3.022, 3.7, 11.058], [-11.256, 0.081, 11.162], [-12.669, 2.983, 11.17], [-13.858, 5.902, 11.389], [-15.225, 1.773, 11.21], [-1.822, 0.75, 11.256], [-0.464, 4.876, 11.196], [-5.147, 4.58, 12.278], [-7.85, 3.271, 12.292], [-3.842, 1.736, 12.273], [-6.444, 0.466, 12.308], [-10.525, 2.081, 12.351], [-11.804, 4.931, 12.389], [-9.215, 6.123, 12.398], [-13.207, 1.008, 12.51], [-2.502, 5.653, 12.48], [-1.127, 2.8, 12.455], [-14.587, 3.87, 12.521], [-15.88, -0.154, 12.609], [-7.161, 5.342, 14.123], [-8.501, 1.27, 14.138], [-5.843, 2.486, 14.13], [-9.827, 4.132, 14.178], [-4.515, 6.55, 14.157], [-11.178, 0.097, 14.196], [-3.184, 3.632, 14.185], [-12.514, 3.015, 14.226], [-13.849, 5.889, 14.265], [-1.862, 0.768, 14.218], [-15.21, 1.882, 14.266], [-0.504, 4.764, 14.258], [-6.506, 0.432, 15.681], [-9.165, 6.194, 15.682], [-7.831, 3.307, 15.685], [-5.179, 4.497, 15.693], [-10.502, 2.133, 15.706], [-3.859, 1.61, 15.709], [-11.834, 5.032, 15.72], [-2.52, 5.661, 15.706], [-15.887, -0.15, 15.716], [-13.184, 0.991, 15.726], [-14.535, 3.887, 15.758], [-1.178, 2.756, 15.75], [-11.172, 0.118, 17.269], [-9.829, 4.175, 17.265], [-8.498, 1.279, 17.259], [-13.865, 5.925, 17.283], [-12.514, 3.017, 17.281], [-1.845, 0.72, 17.285], [-0.507, 4.785, 17.292], [-15.209, 1.862, 17.293], [-4.513, 6.518, 17.272], [-3.183, 3.631, 17.283], [-7.171, 5.348, 17.259], [-5.844, 2.459, 17.269], [-10.499, 2.149, 18.81], [-9.164, 6.206, 18.821], [-7.83, 3.312, 18.824], [-13.19, 0.996, 18.817], [-11.846, 5.05, 18.811], [-1.177, 2.75, 18.832], [-15.889, -0.151, 18.827], [-14.541, 3.898, 18.818], [-3.848, 1.593, 18.835], [-2.518, 5.652, 18.841], [-6.502, 0.422, 18.83], [-5.178, 4.486, 18.836], [-11.173, 0.135, 20.352], [-9.827, 4.178, 20.361], [-8.492, 1.285, 20.379], [-13.87, 5.927, 20.347], [-12.518, 3.023, 20.343], [-1.852, 0.727, 20.387], [-0.512, 4.776, 20.37], [-15.216, 1.871, 20.358], [-4.512, 6.515, 20.408], [-3.185, 3.622, 20.399], [-7.161, 5.341, 20.394], [-5.835, 2.45, 20.403]]}, "structure_relaxed_in_r2scan": {"lattice_angstrom": [[0.0, 6.951, 0.0], [-16.053, 0.0, 0.0], [-1.39, 1.393, 37.722]], "species": ["Rh", "Rh", "Rh", "Rh", "Rh", "Rh", "Rh", "Rh", "Rh", "Rh", "Rh", "Rh", "Mg", "Mg", "Mg", "Mg", "Mg", "Mg", "Mg", "Mg", "Mg", "Mg", "Mg", "Mg", "Rh", "Rh", "Rh", "Rh", "Rh", "Rh", "Rh", "Rh", "Rh", "Rh", "Rh", "Rh", "Ge", "Ge", "Ge", "Ge", "Ge", "Ge", "Ge", "Ge", "Ge", "Ge", "Ge", "Ge", "Rh", "Ge", "Ge", "Ge", "Ge", "Ge", "Ge", "Ge", "Ge", "Ge", "Ge", "Ge", "Ge", "Ge", "Ge", "Ge", "Ge", "Ge", "Ge", "Ge", "Ge", "Ge", "Ge", "Ge", "Ge", "Ge", "Ge", "Ge", "Ge", "Ge", "Ge", "Ge", "Ge", "Ge", "Ge", "Ge", "Ge", "Ge", "Ge", "Ge", "Ge", "Ge", "Ge", "Ge", "Ge", "Ge", "Ge", "Ge", "Ge", "Ge", "Ge", "Ge", "Ge", "Ge", "Ge", "Ge", "Ge", "Ge", "Ge", "Ge", "Ge", "Ge", "Ge", "Ge", "Ge", "Ge", "Ge", "Ge", "Ge", "Ge", "Ge", "Ge", "Ge", "Ge", "Ge", "Ge", "Ge", "Ge", "Ge", "Ge", "Ge", "Ge", "Ge", "Ge", "Ge", "Ge", "Ge", "Ge", "Ge", "Ge", "Ge", "Ge", "Ge", "Ge", "Ge", "Ge", "Ge", "Rh", "Ge", "Ge", "Ge", "Ge", "Ge", "Ge", "Ge", "Ge", "Ge", "Ge", "Ge", "Ge", "Rh", "Rh", "Rh", "Rh", "Rh", "Rh", "Rh", "Rh", "Rh", "Rh", "Rh", "Rh", "Mg", "Mg", "Mg", "Mg", "Mg", "Mg", "Mg", "Mg", "Mg", "Mg", "Mg", "Mg", "Rh", "Rh", "Rh", "Rh", "Rh", "Rh", "Rh", "Rh", "Rh", "Rh", "Rh", "Rh", "Mg", "Mg", "Mg", "Mg", "Mg", "Mg", "Mg", "Mg", "Mg", "Mg", "Mg", "Mg", "Rh", "Rh", "Rh", "Rh", "Rh", "Rh", "Rh", "Rh", "Rh", "Rh", "Rh", "Rh", "Mg", "Mg", "Mg", "Mg", "Mg", "Mg", "Mg", "Mg", "Mg", "Mg", "Mg", "Mg"], "cartesian_positions_angstrom": [[-10.451, 3.653, -15.827], [-13.165, 2.504, -15.82], [-14.518, 5.405, -15.795], [-11.806, 6.552, -15.81], [-9.096, 0.754, -15.798], [-15.85, 1.362, -15.762], [-7.752, 4.806, -15.769], [-1.123, 4.261, -15.733], [-6.424, 1.905, -15.741], [-3.784, 3.078, -15.706], [-2.456, 0.205, -15.708], [-5.108, 5.966, -15.716], [-11.126, 1.633, -14.354], [-12.492, 4.527, -14.342], [-9.762, 5.669, -14.309], [-13.846, 0.475, -14.279], [-15.177, 3.393, -14.233], [-8.417, 2.78, -14.25], [-0.452, 6.299, -14.191], [-7.093, -0.132, -14.191], [-1.785, 2.249, -14.142], [-5.775, 3.918, -14.142], [-3.119, 5.118, -14.122], [-4.451, 1.041, -14.113], [-11.801, 6.542, -12.704], [-13.141, 2.506, -12.622], [-10.453, 3.647, -12.632], [-9.103, 0.752, -12.566], [-14.493, 5.436, -12.415], [-1.04, 4.292, -12.36], [-15.79, 1.38, -12.384], [-2.393, 0.243, -12.34], [-7.798, 4.74, -12.364], [-5.185, 5.937, -12.307], [-3.815, 3.07, -12.295], [-6.472, 1.833, -12.264], [-11.134, 1.636, -11.46], [-9.846, 5.708, -11.326], [-12.428, 4.537, -11.427], [-13.68, 0.482, -11.214], [-15.022, 3.35, -11.155], [-0.38, 6.341, -11.082], [-8.6, 2.761, -11.128], [-3.088, 5.138, -11.131], [-1.75, 2.336, -11.075], [-7.257, -0.159, -11.058], [-4.4, 0.957, -11.038], [-5.846, 3.874, -11.04], [-11.552, -0.131, -9.908], [-14.209, 3.139, -8.783], [-11.989, 4.224, -9.067], [-9.719, 3.134, -8.852], [-14.098, 0.818, -7.822], [-4.019, 0.022, -8.684], [-0.109, 6.648, -8.638], [-1.962, 3.23, -8.687], [-7.868, -0.12, -8.63], [-5.945, 3.47, -8.596], [-10.023, 0.86, -7.913], [-3.924, 4.59, -7.846], [-5.978, 1.133, -7.748], [-7.978, 4.544, -7.774], [-0.009, 4.387, -7.75], [-2.002, 0.995, -7.736], [-12.136, 6.161, -7.571], [-6.02, 1.158, -5.325], [-8.027, 4.634, -5.325], [-2.007, 1.158, -5.325], [-4.013, 4.634, -5.325], [-14.047, 1.158, -5.325], [0.0, 4.634, -5.325], [-10.033, 1.158, -5.325], [-12.04, 4.634, -5.325], [-4.013, 2.317, -4.506], [-6.02, 5.793, -4.506], [0.0, 2.317, -4.506], [-2.007, 5.793, -4.506], [-12.04, 2.317, -4.506], [-14.047, 5.793, -4.506], [-8.027, 2.317, -4.506], [-10.033, 5.793, -4.506], [-4.013, 2.317, -2.048], [-6.02, 5.793, -2.048], [0.0, 2.317, -2.048], [-2.007, 5.793, -2.048], [-12.04, 2.317, -2.048], [-14.047, 5.793, -2.048], [-8.027, 2.317, -2.048], [-10.033, 5.793, -2.048], [-2.007, 3.476, -1.229], [-4.013, 6.951, -1.229], [-14.047, 3.476, -1.229], [0.0, 6.951, -1.229], [-10.033, 3.476, -1.229], [-12.04, 6.951, -1.229], [-6.02, 3.476, -1.229], [-8.027, 6.951, -1.229], [-2.007, 3.476, 1.229], [-4.013, 6.951, 1.229], [-14.047, 3.476, 1.229], [0.0, 6.951, 1.229], [-10.033, 3.476, 1.229], [-12.04, 6.951, 1.229], [-6.02, 3.476, 1.229], [-8.027, 6.951, 1.229], [0.0, 4.634, 2.048], [-2.007, 1.158, 2.048], [-12.04, 4.634, 2.048], [-14.047, 1.158, 2.048], [-8.027, 4.634, 2.048], [-10.033, 1.158, 2.048], [-4.013, 4.634, 2.048], [-6.02, 1.158, 2.048], [0.0, 4.634, 4.506], [-2.007, 1.158, 4.506], [-12.04, 4.634, 4.506], [-14.047, 1.158, 4.506], [-8.027, 4.634, 4.506], [-10.033, 1.158, 4.506], [-4.013, 4.634, 4.506], [-6.02, 1.158, 4.506], [-14.047, 5.793, 5.325], [0.0, 2.317, 5.325], [-10.033, 5.793, 5.325], [-12.04, 2.317, 5.325], [-6.02, 5.793, 5.325], [-8.027, 2.317, 5.325], [-2.007, 5.793, 5.325], [-4.013, 2.317, 5.325], [-15.475, -0.262, 7.374], [-9.88, 5.78, 7.738], [-11.854, 2.297, 7.766], [-3.951, 2.191, 7.749], [-5.992, 5.685, 7.796], [-7.953, 2.231, 7.765], [-1.855, 5.762, 7.886], [-5.947, 3.29, 8.617], [-3.997, 6.814, 8.588], [-9.88, 3.521, 8.621], [-11.72, 0.028, 8.736], [-7.954, 6.899, 8.759], [-13.818, 5.742, 8.962], [-15.922, 2.218, 8.059], [-2.063, 3.437, 8.697], [-13.747, 3.297, 8.862], [-0.145, 6.907, 9.717], [-5.848, 2.558, 11.017], [-7.238, 5.405, 11.046], [-9.881, 4.087, 11.055], [-4.412, 6.594, 11.04], [-8.517, 1.151, 11.08], [-3.043, 3.69, 11.034], [-11.236, 0.079, 11.15], [-12.655, 2.981, 11.158], [-13.867, 5.886, 11.379], [-15.215, 1.774, 11.237], [-1.807, 0.75, 11.274], [-0.487, 4.846, 11.194], [-5.148, 4.567, 12.269], [-7.861, 3.288, 12.284], [-3.837, 1.714, 12.284], [-6.443, 0.463, 12.314], [-10.534, 2.098, 12.346], [-11.819, 4.94, 12.414], [-9.231, 6.131, 12.413], [-13.186, 0.981, 12.5], [-2.51, 5.668, 12.468], [-1.142, 2.8, 12.473], [-14.58, 3.849, 12.529], [-15.871, -0.18, 12.602], [-7.161, 5.343, 14.099], [-8.499, 1.271, 14.117], [-5.843, 2.491, 14.106], [-9.828, 4.125, 14.169], [-4.516, 6.549, 14.14], [-11.176, 0.096, 14.19], [-3.187, 3.627, 14.167], [-12.514, 3.01, 14.214], [-13.846, 5.884, 14.257], [-1.861, 0.757, 14.213], [-15.206, 1.857, 14.258], [-0.508, 4.766, 14.254], [-6.504, 0.437, 15.683], [-9.162, 6.19, 15.691], [-7.827, 3.307, 15.695], [-5.18, 4.497, 15.698], [-10.501, 2.128, 15.723], [-3.861, 1.608, 15.718], [-11.83, 5.031, 15.737], [-2.524, 5.655, 15.721], [-15.885, -0.158, 15.744], [-13.179, 0.989, 15.745], [-14.538, 3.877, 15.77], [-1.172, 2.749, 15.759], [-11.166, 0.111, 17.282], [-9.824, 4.171, 17.274], [-8.494, 1.273, 17.264], [-13.862, 5.919, 17.294], [-12.511, 3.014, 17.291], [-1.849, 0.717, 17.294], [-0.508, 4.779, 17.303], [-15.209, 1.858, 17.304], [-4.515, 6.516, 17.278], [-3.184, 3.626, 17.287], [-7.168, 5.349, 17.262], [-5.843, 2.457, 17.274], [-10.494, 2.142, 18.828], [-9.157, 6.201, 18.836], [-7.826, 3.311, 18.834], [-13.188, 0.992, 18.834], [-11.841, 5.044, 18.826], [-1.18, 2.746, 18.842], [-15.891, -0.153, 18.838], [-14.538, 3.892, 18.831], [-3.85, 1.589, 18.847], [-2.52, 5.646, 18.852], [-6.5, 0.419, 18.844], [-5.176, 4.484, 18.849], [-11.169, 0.122, 20.37], [-9.823, 4.173, 20.383], [-8.488, 1.281, 20.397], [-13.871, 5.923, 20.363], [-12.516, 3.016, 20.36], [-1.858, 0.727, 20.405], [-0.513, 4.77, 20.386], [-15.219, 1.869, 20.376], [-4.51, 6.511, 20.432], [-3.186, 3.619, 20.421], [-7.155, 5.334, 20.413], [-5.831, 2.444, 20.424]]}}], "notes_on_the_results": {"notes": ["at hole barriers under 0.02 eV the Fermi level is inside r²SCAN's own valence band, whose holes may hold the barrier up", "in all of its cells the two crystals have mixed, so the interface isn't abrupt: the barrier there is that of the mixed layer found, and not of the contact's own crystal and face, and the interface energy includes the heat of that reaction, as far as this thin cell and short search let it go", "the search could add or remove atoms at the chemical potentials given, as if from a reservoir, and the interface energy includes what that gained; had the two crystals been their only source, with pure elements left over, the same cells would give 0.08 J/m², or less if those elements reacted in turn"]}, "run_times": ["structure search with the learned potential PET-MAD, 5 runs (104 to 230 atoms): 349 to 1,194 s each on 16 vCPUs (AMD EPYC, Intel Xeon).", "r²SCAN relaxation in our DFT code, 2 runs (163 to 164 atoms): 194 to 204 s each on 16 vCPUs (AMD EPYC).", "r²SCAN single point in our DFT code (164 atoms): 1,117 s on 16 vCPUs (AMD EPYC).", "r²SCAN single point in our DFT code (163 atoms): 233 s on 16 vCPUs (AMD EPYC).", "r²SCAN relaxation in our DFT code (230 atoms): 496 s on 60 vCPUs (AMD EPYC).", "r²SCAN single point in our DFT code (230 atoms): 203 s on 60 vCPUs (AMD EPYC)."]}